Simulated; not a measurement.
{"formula": "Ca2PuI6", "space_group": "C2/m", "property": "magnetic ground state among collinear orders", "method": {"name": "r²SCAN+rVV10", "program": "dft", "known_error": "On compounds of Ce, Yb and the actinides in our tests, it told rightly whether a magnet has a net moment or is an antiferromagnet in 29 of 41, and gave moments to 30 of 43 that have no magnetic order."}, "notes": ["The moments are spins alone, and a site's is that within a sphere whose radius is about 0.4 of its atom's shortest bond.", "The values with spin–orbit coupling rest on a further run, with no atom moved and the spins started along c. All the others leave it out. A small change in an actinide's spin doesn't show that the coupling matters little.", "The polarisation is averaged over about 0.1 eV.", "A partly filled 5f shell has several states in r²SCAN, and a calculation can end in one that is up to 0.1 eV per atom above the lowest, with another gap and another ranking of the magnetic orders. In our tests, r²SCAN's volumes for metals with moments on plutonium ran from 6% too small to 10% too large. In our tests, r²SCAN put plutonium's dihalides, Pu₂Cl₅ and Pu₂Br₅ 50 to 150 meV per atom below mixtures of the metal and the trihalide. That is doubtful, since a study of the phase diagram of Pu and PuCl₃ found no lower chloride (Los Alamos report LADC-5728).", "The moments on plutonium are the spins alone, without the orbital moment, which opposes the spin and is usually as large or larger. The real moments on plutonium, and their order, may be quite different, and in many such metals they vanish. With five 5f electrons plutonium's real moment is about 1 μB at most, and with six it is zero, so a larger spin here doesn't mean a larger real moment.", "Without a U, r²SCAN+rVV10 can turn an insulating oxide or halide with moments into a metal.", "r²SCAN+rVV10 can give a metal moments that are too large, or that the real one lacks, and can choose the wrong order."], "caution": "Some of these results are doubtful; see the notes after them.", "values": {"magnetic_order": "ferromagnetic", "kind_of_order_is_decided_in_this_method": false, "net_moment_μB_per_formula_unit": 6.0, "magnetisation_T": 0.19, "site_moments_μB": {"Pu": 5.58}, "spin_polarisation_at_fermi_level_percent": 100, "whole_band_gap_of_the_insulating_spin_eV": 3.92, "with_spin_orbit": {"sizes_of_spin_moments_μB": {"Pu": 5.36}, "net_spin_moment_μB_per_formula_unit": 5.86}, "without_it_on_the_same_k_points": {"sizes_of_spin_moments_μB": {"Pu": 5.58}, "net_spin_moment_μB_per_formula_unit": 6.0}, "list_of_orders": [{"order": "spins opposed in none of the Pu–Pu pairs at 4.47 Å, none at 8.77 Å and half at 9.83 Å", "energy_meV_per_magnetic_atom": -0.8}, {"order": "spins opposed in none of the Pu–Pu pairs at 4.47 Å, none at 8.77 Å and all at 9.83 Å", "energy_meV_per_magnetic_atom": -0.3}, {"order": "parallel spins", "energy_meV_per_magnetic_atom": 0}, {"order": "spins opposed in none of the Pu–Pu pairs at 4.47 Å, all at 8.77 Å and half at 9.83 Å", "energy_meV_per_magnetic_atom": 1.6}, {"order": "spins opposed in all of the Pu–Pu pairs at 4.47 Å, all at 8.77 Å and half at 9.83 Å", "energy_meV_per_magnetic_atom": 41}]}, "structure": {"cell": {"a": 19.151, "b": 4.471, "c": 8.765, "beta": 100.34}, "sites": [["Ca", "4i", 0.3329, 0, 0.6639], ["Pu", "2a", 0, 0, 0], ["I", "4i", 0.1706, 0, 0.0872], ["I", "4i", 0.1667, 0, 0.586], ["I", "4i", 0.4987, 0, 0.7382]], "relaxed_in": "r²SCAN+rVV10", "starting_structure": "a calculated one from the Alexandria database"}, "ground_state": {"method": "r²SCAN+rVV10", "program": "dft", "energy_above_hull_meV_per_atom": 22}, "notes_on_the_results": {"notes": ["By their coarse meshes of k-points, the list's energies can be several meV off.", "The magnetic order is undecided, since the lowest states are too close to rank with confidence. One of them has opposed spins and no net moment, and the values are for another.", "This is the lowest state found from 13 collinear starts. The list's distances and energies, per Pu, are from rougher runs with fewer k-points, on the structure relaxed from parallel spins. With the full k-points, and relaxed only where that promised a gain, the best other state lies 0.2 meV per Pu higher. The list leaves out further states, from +1.6 up.", "It is a half-metal, with its gap in the minority spin. DFT can miss strong correlation in the 5f bands of plutonium, so the real states at the Fermi level may be quite different.", "Spin–orbit coupling takes the ground state's density of states at the Fermi level from 0.08 to 0.00 per eV per atom."]}}